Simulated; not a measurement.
{"formula": "Mn5SiC", "space_group": "Cmcm", "property": "optical response and colour of a metal", "method": {"name": "r²SCAN", "program": "dft", "known_error": "In our tests on 21 metals, its reflectance near 633 nm missed the measured one by 4 percentage points in the median, but by 19 to 28 in copper, TiN and AuAl₂, and in an earlier test by 38 in VN."}, "notes": ["The spectrum is that of independent particles, without local fields or spin–orbit coupling. The free electrons' damping isn't calculated, but taken as 0.1 eV. The transitions between bands are smeared by 0.1 eV, and their lifetimes, which would smooth peaks and dips, are left out.", "A reflectance is a flat surface's at normal incidence, and the colour is that of its mirror reflection in daylight. They and ε are means over polarisations. The film is free-standing and has that mean ε, and the sunlight is AM1.5G. The sphere is far smaller than the wavelength, and a value for a range is a mean over photon energy.", "These are the figures of the magnetic order that is given, and can change much with that order. The plasma energy and colour can be far off if the moments are false.", "The lowest plasmon is taken as the first energy at which ε₁ rises through zero with an ε₂ under 2, or under 5 if that zero is sharp. The strongest peak of energy loss can lie far higher. Over 8 eV ε₁ often grazes zero, so the plasmon can be many eV wide, and another zero could have counted. Its energy hasn't been tested against measurement.", "The remaining notes are on the crystal's structure and ground state.", "r²SCAN can give a metal moments that are too large, or that the real one lacks, and can choose the wrong order.", "r²SCAN's large moments on Mn made several metals' volumes over 5% too large in our tests."], "structure": {"cell": {"a": 10.192, "b": 8.13, "c": 7.548}, "sites": [["Mn", "4c", 0, 0.0425, 0.25], ["Mn", "4c", 0, 0.6364, 0.25], ["Mn", "8e", 0.3767, 0, 0], ["Mn", "8g", 0.1244, 0.3197, 0.25], ["Mn", "16h", 0.1475, 0.1628, 0.5595], ["Si", "8g", 0.2487, 0.0785, 0.25], ["C", "8f", 0, 0.3124, 0.0436]], "relaxed_in": "r²SCAN", "starting_structure": "a measured one from the Crystallography Open Database"}, "values": {"unscreened_plasma_energy_of_free_electrons_eV": 1.88, "least_unscreened_plasma_energy_over_polarisations_eV": 1.55, "polarisation_of_plasmon_and_onset": "along b", "lowest_plasmon_eV": 20.1, "interband_onset_eV": null, "reflectance_percent": {"450 nm": 49, "550 nm": 51, "633 nm": 52, "650 nm": 52}, "permittivity_at_633_nm": {"ε1": 4.6, "ε2": 22}, "interband_ε2": {"0.5 eV": 53, "0.75 eV": 44, "1 eV": 34, "1.25 eV": 33, "1.5 eV": 28, "2 eV": 22, "3 eV": 16, "5 eV": 9.4}, "colour_CIELAB": {"L*": 77, "a*": 0, "b*": 2, "C*": 2}, "sunlight_absorbed_by_an_opaque_piece_percent": 45, "daylight_through_a_10_nm_film_percent": 22, "width_of_hyperbolic_range_eV": 0.0, "absorption_of_a_small_sphere_in_water_um2_per_um3": {"400 to 700 nm": 13, "700 to 1350 nm": 4.5}, "mean_interband_ε2_from_800_to_2500_nm": 37}, "ground_state": {"method": "r²SCAN", "program": "dft", "energy_above_hull_meV_per_atom": 15, "magnetic_order": "ferrimagnetic"}, "notes_on_the_results": {"notes": ["The DFT code found the electrons' ground state again for the spectrum, with its own PAW datasets, at the structure that an earlier build had relaxed. The spectrum's ε₁ includes, at each photon energy, the part from the empty bands above those that are summed, and from the atoms' cores where their datasets allow that.", "The free electrons' plasma energy is 1.88 eV (1.5 along a, 2.2 along b and 1.9 along c). The plasmon is given for light polarised along b, where the crystal conducts best. That polarisation's ε₁ first rises through zero at 0.51 eV, but with an ε₂ of 47 that is too damped to count as a plasmon. The lowest zero that is sharp, or has little loss, is the plasmon at 20.10 eV.", "For light polarised along b, the ε₂ of the transitions between bands is already over 1 at 0.3 eV, the lowest energy that is looked at, so no onset is given. A clear window, in which it stays under 1 just above the plasmon, is looked for only where the plasmon lies under 5 eV.", "At 633 nm, depending on the polarisation, it reflects 48% along a, 55% along b and 54% along c, a contrast of 7 points.", "The absorption of a small sphere of it in water has no strong, clear peak between 0.5 and 5 eV, but rises to 50 μm² per μm³ by 5 eV. The sphere's plasmon needs ε₁ near −3.5 and a small ε₂.", "From 4.17 eV to 5.25 eV, ε₁ is negative for one polarisation and positive for another, and that is the widest of several such stretches. But to count as hyperbolic it has to be larger in size than ε₂ in both, and no such range is 0.05 eV wide. Within that stretch it comes nearest at 4.67 eV, where ε is 0.85 + 11i along a, 0.40 + 10i along b and −0.83 + 10i along c.", "The remaining notes are on the crystal's structure and ground state.", "The crystal's relaxation began in space group Cmc2_1 with 28 atoms in the primitive cell, and ended within 0.03 Å of the higher symmetry of space group Cmcm."]}, "run_times": {"this_property": ["r²SCAN single point with independent-particle optics (28 atoms, 300 k-points, 202 empty bands, k·p interpolation between 150 of the k-points, spin-polarised): 5.6 min on 16 vCPUs (Intel Xeon)."]}}